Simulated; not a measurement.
{"formula": "Pb3ZrTi2O9", "space_group": "Cm", "property": "Raman spectrum", "method": {"name": "harmonic modes at Γ, from force constants, Born charges and Raman tensors by perturbation theory in r²SCAN, with Placzek's formula for a powder's areas at 532 nm and 300 K, off resonance", "program": "The DFT code, with our own scripts for the modes, their symmetries and their areas", "known_error": "In our tests on 40 insulators, half of 110 measured Raman lines were met within 1.4%, and nine in ten within 7%; the line of largest area was the one that is measured strongest in 8 of 10 crystals (whose spectra we took from memory), and no efficiency was set against a measured one."}, "notes": ["Strongest means of largest area. Widths aren't calculated, and a narrow line may stand taller.", "Only a few kinds of bond are examined in naming a mode's motion, so it may also stretch others.", "The vibrations are calculated without spin–orbit coupling, which can shift them with such heavy atoms.", "Stability away from Γ wasn't calculated.", "The remaining notes are on the crystal's structure and ground state.", "The gap in r²SCAN is typically 20 to 30% too narrow, by our tests."], "values": {"lines_allowed_by_symmetry": 42, "strongest_line_cm-1": 160, "strongest_line_percent_of_area": 13, "strongest_line_efficiency_1e-9_per_cm_per_sr": 450, "total_efficiency_1e-9_per_cm_per_sr": 3500, "lines": [{"frequency_cm-1": 34, "symmetry": "A′", "area_percent_of_strongest": null, "kinetic_energy_and_motion": "Pb 81%"}, {"frequency_cm-1": 49, "symmetry": "A″", "area_percent_of_strongest": null, "kinetic_energy_and_motion": "Pb 82%"}, {"frequency_cm-1": 56, "symmetry": "A″", "area_percent_of_strongest": 13, "kinetic_energy_and_motion": "Pb 90%"}, {"frequency_cm-1": 64, "symmetry": "A′", "area_percent_of_strongest": 13, "kinetic_energy_and_motion": "Pb 87%"}, {"frequency_cm-1": 69, "symmetry": "A′", "area_percent_of_strongest": 19, "kinetic_energy_and_motion": "Pb 83%"}, {"frequency_cm-1": 72, "symmetry": "A″", "area_percent_of_strongest": 28, "kinetic_energy_and_motion": "Pb 49%, O 37%"}, {"frequency_cm-1": 78, "symmetry": "A′", "area_percent_of_strongest": 5, "kinetic_energy_and_motion": "Pb 92%"}, {"frequency_cm-1": 88, "symmetry": "A′", "area_percent_of_strongest": 27, "kinetic_energy_and_motion": "Pb 60%, O 24%"}, {"frequency_cm-1": 131, "symmetry": "A″", "area_percent_of_strongest": 11, "kinetic_energy_and_motion": "O 92%"}, {"frequency_cm-1": 142, "symmetry": "A′", "area_percent_of_strongest": 18, "kinetic_energy_and_motion": "O 48%, Zr 28%, Pb 22%"}, {"frequency_cm-1": 146, "symmetry": "A″", "area_percent_of_strongest": 3, "kinetic_energy_and_motion": "O 94%"}, {"frequency_cm-1": 154, "symmetry": "A′", "area_percent_of_strongest": 9, "kinetic_energy_and_motion": "O 68%, Ti 21%"}, {"frequency_cm-1": 160, "symmetry": "A′", "area_percent_of_strongest": 100, "kinetic_energy_and_motion": "O 54%, Pb 23%, Ti 22%"}, {"frequency_cm-1": 181, "symmetry": "A″", "area_percent_of_strongest": 1, "kinetic_energy_and_motion": "O 98%"}, {"frequency_cm-1": 199, "symmetry": "A″", "area_percent_of_strongest": 2, "kinetic_energy_and_motion": "O 91%"}, {"frequency_cm-1": 208, "symmetry": "A″", "area_percent_of_strongest": 49, "kinetic_energy_and_motion": "O 50%, Zr 30%, Ti 18%"}, {"frequency_cm-1": 212, "symmetry": "A′", "area_percent_of_strongest": 43, "kinetic_energy_and_motion": "Zr 52%, O 35%"}, {"frequency_cm-1": 219, "symmetry": "A′", "area_percent_of_strongest": 47, "kinetic_energy_and_motion": "O 55%, Zr 25%, Ti 18%"}, {"frequency_cm-1": 241, "symmetry": "A′", "area_percent_of_strongest": 10, "kinetic_energy_and_motion": "O 59%, Ti 36%"}, {"frequency_cm-1": 256, "symmetry": "A″", "area_percent_of_strongest": 42, "kinetic_energy_and_motion": "O 95%"}, {"frequency_cm-1": 269, "symmetry": "A′", "area_percent_of_strongest": 32, "kinetic_energy_and_motion": "O 93%"}, {"frequency_cm-1": 286, "symmetry": "A″", "area_percent_of_strongest": 37, "kinetic_energy_and_motion": "O 96%"}, {"frequency_cm-1": 297, "symmetry": "A″", "area_percent_of_strongest": 9, "kinetic_energy_and_motion": "O 65%, Ti 19%"}, {"frequency_cm-1": 306, "symmetry": "A″", "area_percent_of_strongest": 14, "kinetic_energy_and_motion": "O 49%, Ti 39%"}, {"frequency_cm-1": 314, "symmetry": "A′", "area_percent_of_strongest": 13, "kinetic_energy_and_motion": "Ti 52%, O 25%, Zr 20%"}, {"frequency_cm-1": 320, "symmetry": "A′", "area_percent_of_strongest": 5, "kinetic_energy_and_motion": "Ti 48%, O 42%"}, {"frequency_cm-1": 328, "symmetry": "A″", "area_percent_of_strongest": 19, "kinetic_energy_and_motion": "O 69%, Ti 22%"}, {"frequency_cm-1": 352, "symmetry": "A′", "area_percent_of_strongest": 8, "kinetic_energy_and_motion": "O 87%"}, {"frequency_cm-1": 355, "symmetry": "A′", "area_percent_of_strongest": 9, "kinetic_energy_and_motion": "O 69%, Ti 30%"}, {"frequency_cm-1": 364, "symmetry": "A″", "area_percent_of_strongest": 3, "kinetic_energy_and_motion": "Ti 54%, O 46%"}, {"frequency_cm-1": 372, "symmetry": "A′", "area_percent_of_strongest": 3, "kinetic_energy_and_motion": "O 79%, Ti 19%"}, {"frequency_cm-1": 412, "symmetry": "A′", "area_percent_of_strongest": "<1", "kinetic_energy_and_motion": "O 82%, Ti 17%"}, {"frequency_cm-1": 431, "symmetry": "A′", "area_percent_of_strongest": 1, "kinetic_energy_and_motion": "O 91%"}, {"frequency_cm-1": 461, "symmetry": "A″", "area_percent_of_strongest": 5, "kinetic_energy_and_motion": "O 91%; stretches Ti–O"}, {"frequency_cm-1": 505, "symmetry": "A′", "area_percent_of_strongest": 39, "kinetic_energy_and_motion": "O 96%; stretches Ti–O"}, {"frequency_cm-1": 509, "symmetry": "A″", "area_percent_of_strongest": 37, "kinetic_energy_and_motion": "O 97%; stretches Ti–O"}, {"frequency_cm-1": 519, "symmetry": "A″", "area_percent_of_strongest": 16, "kinetic_energy_and_motion": "O 98%; stretches Ti–O"}, {"frequency_cm-1": 593, "symmetry": "A′", "area_percent_of_strongest": 32, "kinetic_energy_and_motion": "O 88%"}, {"frequency_cm-1": 636, "symmetry": "A′", "area_percent_of_strongest": 18, "kinetic_energy_and_motion": "O 78%, Ti 21%; stretches Ti–O"}, {"frequency_cm-1": 657, "symmetry": "A′", "area_percent_of_strongest": 20, "kinetic_energy_and_motion": "O 81%, Ti 19%; stretches Ti–O"}, {"frequency_cm-1": 789, "symmetry": "A′", "area_percent_of_strongest": 1, "kinetic_energy_and_motion": "O 91%; stretches Ti–O"}, {"frequency_cm-1": 808, "symmetry": "A′", "area_percent_of_strongest": 23, "kinetic_energy_and_motion": "O 91%; stretches Ti–O"}], "optical_modes_by_where_symmetry_allows_them": {"Raman and infrared": "25A′ + 17A″"}, "mean_electronic_permittivity": 5.96}, "structure": {"cell": {"a": 10.276, "b": 5.604, "c": 7.035, "beta": 94.12}, "sites": [["Pb", "2a", 0, 0, 0], ["Pb", "2a", 0.3231, 0, 0.6337], ["Pb", "2a", 0.6577, 0, 0.3081], ["Zr", "2a", 0.6818, 0, 0.8039], ["Ti", "2a", 0.0066, 0, 0.4733], ["Ti", "2a", 0.3522, 0, 0.1323], ["O", "2a", 0.2168, 0, 0.275], ["O", "2a", 0.5385, 0, 0.9697], ["O", "2a", 0.8699, 0, 0.6121], ["O", "4b", 0.1232, 0.2377, 0.6052], ["O", "4b", 0.2997, 0.2449, 0.9496], ["O", "4b", 0.4615, 0.2527, 0.2828]], "relaxed_in": "r²SCAN", "starting_structure": "a calculated one from the Alexandria database"}, "ground_state": {"method": "r²SCAN", "program": "dft", "energy_above_hull_meV_per_atom": 20, "magnetic_order": "none"}, "notes_on_the_results": {"notes": ["Its lines under 50 cm⁻¹ aren't counted among the strongest, in the shares or in the efficiencies. They lie close to the laser's own line, and their areas go nearly as the inverse square of an unsure frequency. As calculated, and in percent of the strongest line above 50 cm⁻¹, those areas are 139 at 34 and 18 at 49 cm⁻¹.", "In the vibration at 160 cm⁻¹, with the largest move of an atom taken as 0.1 Å, the first-order changes of length include −0.08 to +0.09 Å for Pb–O (2.44 to 2.88 Å long, and changing most at 2.84).", "For the three strongest lines above 50 cm⁻¹, the sites with at least 15% of the kinetic energy are: O6 (17%) and Ti1 (16%) in the A′ line at 160 cm⁻¹; Zr (30%) and O4 (20%) in the A″ line at 208 cm⁻¹; Zr (25%), Ti2 (17%) and O3 (17%) in the A′ line at 219 cm⁻¹. An element's sites are numbered in the structure's order.", "Polar modes are given at their transverse frequencies, with only the Raman area that is scattered within about 15 cm⁻¹ of those. Their longitudinal and oblique waves scatter at other frequencies, up to 821 cm⁻¹, and are left out of the lines, the total and the shares."]}, "run_times": {"this_property": ["r²SCAN DFPT Γ-point phonons, permittivity and Born charges with their ground state (15 atoms, 48 k-points, further k-points of its own for the field's response): 48 s on 16 vCPUs (AMD EPYC).", "r²SCAN DFPT Γ-point phonons with their ground state (15 atoms, 240 k-points): 1.9 min on 16 vCPUs (AMD EPYC).", "r²SCAN DFPT Raman tensors and χ⁽²⁾ with their ground state (15 atoms, 3×3×3 k-mesh, 4×4×4 k-mesh for the density and further k-points of its own for the field's response): 2.9 min on 16 vCPUs (AMD EPYC).", "Together these used 91 vCPU-minutes."]}}